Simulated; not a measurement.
{"formula": "LaMnRuGe2", "space_group": "I-4m2", "property": "magnetocrystalline anisotropy and orbital moments", "method": {"name": "r²SCAN with spin–orbit coupling, in the projected form, by second variation, summed by tetrahedra", "program": "dft", "known_error": "On 20 ferromagnetic metals in our tests, given their measured structures and orders, it had the measured easy direction for 16 and the anisotropy constant within a factor of two for 10, but another order can reverse its sign. r²SCAN has no unique form for spins that can tilt. On 60 random magnets with small cells, in the DFT code but with smearing, older PAW data and coarser k-meshes, the spin–orbit part in its multicollinear form, which we trust less, differed from the projected form's by a median of 21%, and had the other sign for 6. In the projected form, second variation came within 10% of self-consistent runs for 56 of the 58 of those that had both."}, "notes": ["The anisotropy field is 2K/M, the magnetic hardness is √(K/μ₀M²), and the bound on the energy product is for a coercivity as large as that field.", "The anisotropy is for 0 K, and includes the dipolar energy. We haven't tested the orbital moments against measurements.", "The remaining notes are on the crystal's structure and ground state.", "r²SCAN can give a metal moments that are too large, or that the real one lacks, and can choose the wrong order."], "structure": {"cell": {"a": 4.141, "c": 10.987}, "sites": [["La", "2a", 0, 0, 0], ["Mn", "2c", 0, 0.5, 0.25], ["Ru", "2d", 0, 0.5, 0.75], ["Ge", "4e", 0, 0, 0.3752]], "relaxed_in": "r²SCAN", "starting_structure": "a calculated one from the Open Quantum Materials Database"}, "values": {"anisotropy_constant_MJ_per_m3": 2.16, "anisotropy_energy_meV_per_magnetic_atom": 1.3, "easy_axis": "c", "direction_is_clear_of_the_k_point_error": true, "anisotropy_field_T": 16, "magnetic_hardness_parameter": 4.75, "bound_on_the_energy_product_kJ_per_m3": 24, "spin_magnetisation_T": 0.35, "orbital_moments_μB": {"spins along c": {"La": 0.0, "Mn": 0.021, "Ru": 0.05}, "spins along a": {"La": -0.002, "Mn": 0.023, "Ru": 0.021}}}, "ground_state": {"method": "r²SCAN", "program": "dft", "energy_above_hull_meV_per_atom": 17, "magnetic_order": "ferromagnetic"}, "notes_on_the_results": {"notes": ["Spin–orbit coupling is added to the collinear state by second variation. In r²SCAN the spin moments within atomic spheres are La −0.10, Mn 3.38, Ru −0.22, Ge −0.07 μB.", "The easy axis is c. Spins at right angles to it, along a, cost 1.27 meV per magnetic atom more, so K = 2.16 MJ/m³, to within about 0.02 from the k-points and how they are summed.", "In meV per magnetic atom, the energy along a less that along c is made of +1.28 from spin–orbit coupling in second variation with smearing, +0.01 from removing the smearing and −0.01 from the dipolar fields between the atoms (without a sample's shape). Half the change in each element's spin–orbit energy is La +0.30, Mn +0.29, Ru +0.75, Ge −0.08. That splits what two elements cause together equally between them, and would add up to the first part if second order were exact.", "Orbital moments are means over a site's atoms, projected on orthogonalised (Löwdin) atomic orbitals, in second variation, and positive where parallel to the atom's spin.", "The dipolar part is summed over the spin density of the run without spin–orbit coupling. It leaves out each atom's field on itself, taking an atom to be all the points that lie nearest to it.", "In its projected form, r²SCAN sees the spin density only along the direction that is being tested, so a tilt of the spins away from that direction has no exchange field.", "The finest k-mesh has 4,096 points. The directions' energies are summed on it by tetrahedra, which have no smearing but converge more slowly with the k-mesh. The density, the spin and orbital moments and the elements' shares have a Gaussian smearing of 0.1 eV. The PAW data and the cutoff, of 528 eV, are the defaults of the DFT code."]}, "run_times": {"this_property": ["r²SCAN single point (5 atoms, 512 k-points, spin-polarised): 14 s on 4 vCPUs (Intel Xeon).", "NumPy and SciPy, dipolar sum over the spin density: 2 s on 4 vCPUs (Intel Xeon).", "r²SCAN single point with force-theorem magnetic anisotropy, continued from the converged state, 2 runs (5 atoms, 512 k-points, spin-polarised): 36 s and 1.8 min (4,096-point k-mesh for the non-self-consistent bands) on 4 vCPUs (Intel Xeon).", "Together these used 11 vCPU-minutes."]}}